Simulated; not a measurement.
{"formula": "KMnThSe4", "space_group": "P2_1/m", "property": "magnetic ground state among collinear orders", "method": {"name": "r²SCAN+rVV10", "program": "dft", "known_error": "On insulators without a U in our tests, it told rightly whether a magnet has a net moment or is an antiferromagnet in 124 of 135, missed measured ordered moments by 0.4 μB on average, and gave an order to 9 of 22 that really have none. Its competing phases and elements may have used any of our builds. Put on one zero, their energies agreed within 0.13 meV per atom in nine of ten, but about one magnetic run in fifty ended in another state."}, "notes": ["The moments are spins alone, and a site's is that within a sphere whose radius is about 0.4 of its atom's shortest bond.", "A label such as Se3 counts that element's sites, in the structure's order.", "The values with spin–orbit coupling rest on a further run, with no atom moved and the spins started along c. All the others leave it out.", "Without a U, the gap in r²SCAN+rVV10 of a compound with moments on an open d shell can be several times too narrow."], "caution": "Some of these results are doubtful; see the notes after them.", "values": {"magnetic_order": "antiferromagnetic", "kind_of_order_is_decided_in_this_method": true, "net_moment_μB_per_formula_unit": 0.0, "site_moments_μB": {"Mn": [3.93, -3.93], "Se3": [0.05, -0.05]}, "with_spin_orbit": {"sizes_of_spin_moments_μB": {"Mn": 3.93}}, "without_it_on_the_same_k_points": {"sizes_of_spin_moments_μB": {"Mn": 3.93}}, "list_of_orders": [{"order": "the ground state's order (spins opposed in half of the Mn–Mn pairs at 5.26 Å, half at 6.40 Å and all at 7.21 Å)", "energy_meV_per_magnetic_atom": -115}, {"order": "spins opposed in all of the Mn–Mn pairs at 5.26 Å, none at 6.40 Å and all at 7.21 Å", "energy_meV_per_magnetic_atom": -23}, {"order": "spins opposed in all of the Mn–Mn pairs at 5.26 Å, all at 6.40 Å and none at 7.21 Å", "energy_meV_per_magnetic_atom": -22}, {"order": "spins opposed in none of the Mn–Mn pairs at 5.26 Å, half at 6.40 Å and all at 7.21 Å", "energy_meV_per_magnetic_atom": -6.2}, {"order": "parallel spins", "energy_meV_per_magnetic_atom": 0}]}, "structure": {"cell": {"a": 7.211, "b": 6.079, "c": 9.227, "beta": 108.63}, "sites": [["K", "2e", 0.2371, 0.25, 0.4437], ["Mn", "2e", 0.7357, 0.25, 0.8085], ["Th", "2e", 0.2372, 0.25, 0.9367], ["Se", "2e", 0.9261, 0.25, 0.0847], ["Se", "2e", 0.9381, 0.25, 0.6454], ["Se", "4f", 0.4744, 0.5146, 0.782]], "relaxed_in": "r²SCAN+rVV10", "starting_structure": "a calculated one from the Alexandria database"}, "ground_state": {"method": "r²SCAN+rVV10", "program": "dft", "energy_above_hull_meV_per_atom": 77}, "notes_on_the_results": {"notes": ["By their coarse meshes of k-points, the list's energies can be several meV off.", "Spins are opposed in half of the Mn–Mn pairs at 5.26 Å and in all at 6.08 Å. The spins form alternating (110) layers, 4.5 Å apart.", "This is the lowest state found from 16 collinear starts. The list's distances and energies, per Mn, are from rougher runs with fewer k-points, on one structure close to the final one. With the two compared states relaxed and with the full k-points, this state lies 76 meV per Mn below parallel spins. The list leaves out further states, from −1.1 up. In the list, the states at −23, −22, −6.2 and 0 are metals.", "In its magnetic order, a distortion shifts atoms by up to 0.01 Å, which is averaged out in the structure that is given."]}}